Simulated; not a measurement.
{"formula": "Cs2Pt(IO3)6", "space_group": "R-3", "property": "refractive index and optical absorption", "method": {"name": "r²SCAN by independent particles, moved to HSE06's gap, without excitons, local fields, phonons or spin–orbit coupling", "program": "dft", "known_error": "In our tests on 54 crystals with direct gaps over 1.2 eV, it missed the refractive index measured below the gap by 3% on average, while Abbe numbers were about a quarter too high, and absorption near the edge was often only half the measured."}, "notes": ["If p, d or f levels of Pt and I form a band edge, spin–orbit coupling mixes them, which can brighten a weak or forbidden transition, though not one that parity forbids.", "If this gap lies between the filled and the empty d levels of Pt, excitations within that shell can absorb light far below it.", "The onsets share the error of HSE06's gap. We have no test on such crystals, and in our tests on nine compounds of Pd, Pt or Ir without moments, none an oxide, fluoride or chloride, HSE06 missed the measured gap by 0.3 eV on average, either way.", "Coordinates of k are in the reciprocal axes of the conventional cell.", "The remaining notes are on the crystal's structure and ground state.", "In our tests on compounds of Rh, Ir, Pd, Pt or Au with oxygen or a halogen, the gap in r²SCAN was typically 30 to 50% narrower than HSE06's, which may itself be too wide.", "With spin–orbit coupling a gap in r²SCAN is usually too narrow, so it needn't be nearer the real one than the gap without."], "caution": "Some of these results are doubtful; see the notes after them.", "structure": {"cell": {"a": 11.678, "c": 11.729}, "sites": [["Cs", "6c", 0, 0, 0.3377], ["Pt", "3a", 0, 0, 0], ["I", "18f", 0.0278, 0.417, 0.7726], ["O", "18f", 0.0386, 0.5703, 0.3625], ["O", "18f", 0.0556, 0.5306, 0.1301], ["O", "18f", 0.0766, 0.9205, 0.1049]], "relaxed_in": "r²SCAN", "starting_structure": "a calculated one from the Materials Cloud three-dimensional crystals database, as copied in the data set Massive Atomic Diversity"}, "values": {"refractive_index_at_long_wavelengths": 2.02, "electronic_permittivity": 4.1, "refractive_index_at_589_nm": 2.09, "refractive_index_at_589_nm_by_polarisation": {"across c": 2.07, "along c": 2.13}, "birefringence_at_long_wavelengths": 0.058, "birefringence_at_589_nm": 0.056, "abbe_number": 22, "onset_of_direct_absorption_at_1_per_μm_eV": 4.1, "onset_above_band_gap_eV": 0.06, "onset_of_direct_absorption_at_10_per_μm_eV": 4.69, "direct_absorption_at_589_nm_per_μm": 0, "efficiency_of_an_ideal_solar_cell_0.5_μm_thick_by_direct_absorption_percent": 0.0}, "ground_state": {"method": "r²SCAN", "program": "dft", "energy_above_hull_meV_per_atom": 0, "magnetic_order": "none"}, "notes_on_the_results": {"notes": ["Every transition is moved up by 1.16 eV, which makes the least direct gap 4.05 eV, as in HSE06. That is also its band gap, to within 0.02 eV.", "The transition across r²SCAN's least direct gap, at the zone-boundary point k = (0.5, 0, 0.5), is forbidden or nearly so: its Kane energy 2|p|²/m is under 0.01 eV. The first transition at that point whose mean Kane energy is 1 eV or more lies 0.94 eV higher.", "The polarisations' onsets lie close together: their spread, from where one reaches 1 per μm to where all do, is 0.03 eV.", "Up to 11 eV, the mean ε₂, smoothed, has peaks of 5.8 at 5.8 eV and 5.0 at 7.2 eV.", "Spin–orbit coupling, which is left out, narrows the least direct gap by 0.08 eV, and may move the onsets by as much."]}, "run_times": {"this_property": ["HSE06 single point with band energies (27 atoms, 3×3×3 k-mesh, bands at 4 k-points): 62 s on 16 vCPUs (AMD EPYC).", "r²SCAN single point with independent-particle optics (27 atoms, 54 k-points, 98 empty bands): 23 min on 4 vCPUs (AMD EPYC).", "r²SCAN single point with independent-particle optics (27 atoms, 54 k-points, 1 k-point for the optics, 51 empty bands): 15 s on 16 vCPUs (AMD EPYC).", "Together these used 1.9 vCPU-hours."]}}